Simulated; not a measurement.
{"film": "amorphous In–Ga–Zn oxide (In:Ga:Zn = 4:2:3)", "defect": "an oxygen vacancy", "series": "Oxygen vacancies in amorphous In–Ga–Zn oxide (In:Ga:Zn = 4:2:3), from site to site", "method": "Plane-wave PAW DFT in our DFT code, at the one k-point (¼, ¼, ¼) and at the film's own fixed lattice. r²SCAN found the structures, with the middle of a smooth cutoff at 330 eV in the searches and then at 540 eV. HSE06, DD-PBE0 and HISS are single points at those structures, at 510 eV. DD-PBE0 has 1/ε∞ = 0.267 of exact exchange, by the film's calculated ε∞, and HISS is a double range-separated hybrid. An even number of electrons was relaxed without spin, and then tested for a lower magnetic state in r²SCAN, but in the hybrids only at saddles with a narrow gap. \"HSE06, relaxed\" is no single point, but has each structure converged again in HSE06. At each charge DFT relaxed starting structures about the site, and for a full shell that stayed there a learned potential proposed more. The lowest form at the site was taken, which needn't be the lowest in the cell. Where hops were searched, it then settled, step by step, into any lower minimum that it reaches with its electrons kept, either over less than 0.2 eV or, if that minimum is no hop away, by a way no higher than its lowest hop. Values are for the settled form unless they say otherwise. A vacancy lies at that O site of the perfect film which is left over when all O are matched to those by the least movement, so it can move while trapped electrons stay on some of the same metals. An ionised one often settles at another site, and its main level then includes that move. Annealing, which wasn't done, would let an ionised one find lower sites and the glass close up further about it, and so raise its levels. A formation energy has the Fermi level at the conduction edge, counts O from ½O₂ and H from ½H₂ at rest, and has Kumagai and Oba's correction for a charge's images. A level (q/q′) is the Fermi level at which those charges tie. Levels are counted from the same method's conduction edge in the perfect cell, with its atoms at rest, so a negative one is in the gap and a positive one in the band. That edge is at Γ, from a 2×2×2 mesh. Electrons that spread over more than a quarter of the atoms are the band's, and give no value. Atoms' shares and charges, lengths and harmonic wavenumbers are r²SCAN's. A free energy adds the ideal gas and three modes for each atom that comes or goes, and no other change in the film's vibrations or edges. To see whether the glass itself had relaxed, each full shell's form was undone, with any missing O put back in the best of up to 25 holes. A form one hop away wasn't, and may include such a gain. It's the end of one of the lowest few hops, and others may end lower. In, Ga and Zn count as bonded to O within 2.65, 2.35 and 2.5 Å, and to H within 2.45, 2.2 and 2.25. A bond to O is broken or made if it passes that by 0.15 Å on both sides. Coordinates are in Å from the O, the vacant site, the H or the middle of two H.", "film's_making": "The film is modelled by 6 cubic, periodic and stoichiometric cells of 168 atoms, with no surface and no hydrogen of their own. A learned potential cooled each from a melt, at 10 K/ps from 1,900 to 700 K, at no pressure. 2 more of this film's cells were dropped for beginning to crystallise. r²SCAN relaxed the cells to zero pressure, though a cube keeps a shear stress of about 1 GPa, and aged them: it put a vacancy (neutral, and +2) or a proton at each O, or a hydride beside each metal atom, relaxed, undid that and relaxed again, and kept any form that was over 0.04 eV lower with no O–O or metal–metal bond. A wider search can still find lower ones. A sputtered or ALD film isn't made so, and its structure may differ.", "known_errors": "At 34 sites r²SCAN's search was repeated with twice the effort and another seed. Of their 60 forms, 49 kept their energy within 0.05 eV. Seven came out lower, by up to 0.4 eV (about 30% of r²SCAN's gap), and four higher, by up to 0.75. Forms in five compositions were relaxed again in cells eight times as large, in r²SCAN at the lower cutoff and with no new search. Some bare vacancies then gave their electrons to the band, and fell by 0.4 to 1.5 eV (30% of r²SCAN's gap or more), so the small cell can hold forms that a film wouldn't. They were all three neutral ones whose filled level lay within 0.3 eV of the conduction edge, three of 13 from there to 0.7, and seven of nine at +1 within 0.6, but none of 13 deeper forms. With electrons kept at the defect, 39 levels moved by 0.05 eV (root mean square; 4% of that gap), and 81 formation energies by 0.06, but 20 others, in which more than five atoms move over 0.5 Å, by 0.18 (15%). At the same structures, 16 r²SCAN levels differed in VASP by 0.04 eV, and 40 formation energies by 0.07 (root mean squares; 3 and 5% of the gap). From each method's conduction edge, 29 levels lay on average 0.57 eV higher in r²SCAN than in the RPA with G₀W₀'s edge, and 0.40 higher in HSE06 (19 and 14% of G₀W₀'s gap). DD-PBE0's and HISS's differed from the RPA's by 2 and 5% of it (root mean squares), though their gaps are 17% wider. Where the ionised vacancy barely stays at its site, how far it settles depends on the search. ", "lab_check": "We found no measured thermodynamic level or formation energy of this defect in an amorphous film, so those and their trends with composition are unchecked. In crystalline ZnO, each method makes the vacancy deep, with no stable +1 charge, as is observed. Its filled level's depth there was 32% (1.0 eV) less than its absorption peak's energy in HSE06, which misses our bar of 0.8 eV, and 9 to 11% less in DD-PBE0 and HISS. With no bar set, 53 neutral vacancies' filled levels in amorphous InGaZnO₄ were compared with the mean optical depths of states in two sorts of transistor, which were put down to vacancies only by comparison with DFT. On average HSE06's were 17 and 31% too shallow, DD-PBE0's 36 and 13% too deep, and HISS's within 15%. HSE06's gap of amorphous InGaZnO₄ is 21% under measured ones, and DD-PBE0's and HISS's are 8 to 9% over.", "cell": {"atoms": "In32 Ga16 Zn24 O96", "side_Å": 12.93, "film's_density_g/cm³": 6.04}, "site": "cell 2, site 78 (In4), an O that was chosen at random, apart from its cell's others", "that_O_in_the_perfect_film": {"its_metals_(and_how_many_O_each_has)": "In at 2.17 Å (6 O), In at 2.20 Å (6 O), In at 2.22 Å (6 O), In at 2.24 Å (6 O)", "Bader_charge_e": -1.3, "electron's_potential_energy_over_the_mean_at_O_eV": -0.1, "atoms_within_3.5_Å_xyz": "O 0.00 0.00 0.00; In 1.11 -1.49 1.12; In -1.96 -1.00 -0.17; In -0.48 1.18 1.82; In 1.81 0.14 -1.31; O 2.79 0.12 0.55; O -1.11 -2.25 1.45; O 1.01 -0.22 2.78; O -2.58 0.46 1.42; O 1.26 2.37 1.37; O -1.27 -2.11 -1.80; O 2.11 -2.23 -0.74; O -2.73 0.54 -1.54; In 0.44 3.18 -0.38; O 1.72 2.16 -1.88; O -1.41 2.92 0.88; O 1.23 -0.80 -3.09"}, "cell's_gap_eV": {"r²SCAN": 1.25, "HSE06": 2.36, "DD-PBE0": 3.23, "HISS": 3.31, "HSE06, relaxed": 2.39}, "calculated_static_permittivity_in_the_correction": 13.1, "charges": [{"charge": "+2", "starting_structures": "29, of which 7 went to another place or bonding", "has_settled_at_another_O_site": {"its_metals_(and_how_many_O_each_has)": "Zn at 1.97 Å (5 O), In at 2.10 Å (6 O), Ga at 2.14 Å (5 O), In at 2.23 Å (6 O)", "Bader_charge_e": -1.32, "electron's_potential_energy_over_the_mean_at_O_eV": 0.23}, "from_the_chosen_site_Å": 3.34, "film's_change": {"furthest_move": "O by 3.37 Å", "move_over_0.5_Å": "4 O and 1 Zn", "bonds_broken": "1 In–O, 3 Ga–O and 2 Zn–O", "bonds_made": "3 In–O and 1 Zn–O"}, "atoms_within_3.5_Å_xyz": "Zn -1.00 -0.02 -1.73; O 0.70 1.66 0.95; O -2.10 0.71 -0.23; O 1.80 -1.38 -0.06; In -0.03 -2.18 0.63; In -1.29 1.22 1.63; Ga 0.73 2.25 -0.81; Ga 2.09 -0.47 -1.65; O 0.53 -0.78 -2.59; O -0.59 1.92 -2.13; O 2.16 1.41 -1.66; O -0.54 -2.93 -1.24; O -0.46 0.25 3.26; O -1.75 -2.13 1.90; O 0.98 -2.09 2.51", "formation_energy_eV": {"r²SCAN": 2.36, "HSE06": 2.53, "DD-PBE0": 3.29, "HISS": 3.46, "HSE06, relaxed": 2.55}, "of_which_the_images'_correction_in_r²SCAN_eV": 0.34, "a_lower_form_one_hop_away": {"hop": "the vacancy moves", "barrier_in_r²SCAN_eV": 0.43, "formation_energy_eV": {"r²SCAN": 2.3, "HSE06": 2.58, "DD-PBE0": 3.36, "HISS": 3.71, "HSE06, relaxed": 2.65}}, "formation_energy_at_the_chosen_site,_before_it_settles_eV": {"r²SCAN": 4.14, "HSE06": 4.32, "DD-PBE0": 5.09, "HISS": 5.39, "HSE06, relaxed": 4.39}}, {"charge": "+1", "starting_structures": "4", "trapped_electrons": {"of_the_highest_filled_level": "In with 5 O has 11% (and gains 0.22 e), In with 5 O has 7% (and gains 0.16 e), In with 5 O has 6% (and gains 0.15 e)", "closest_of_those_metals": "In–In at 3.33 Å, against 3.19 in the perfect film"}, "film's_change": {"furthest_move": "In by 0.40 Å", "bonds_broken": "1 Ga–O", "bonds_made": "1 In–O"}, "trapped_electrons'_Kohn–Sham_level_eV": {"r²SCAN": -0.24, "HSE06": -0.61, "DD-PBE0": -1.33, "HISS": -0.98, "HSE06, relaxed": -0.72}, "formation_energy_eV": {"r²SCAN": 4.11, "HSE06": 4.1, "DD-PBE0": 4.53, "HISS": 4.92, "HSE06, relaxed": 4.14}, "of_which_the_images'_correction_in_r²SCAN_eV": 0.12}, {"charge": "0", "starting_structures": "35", "trapped_electrons": {"of_the_highest_filled_level": "In with 4 O has 16% (and gains 0.58 e), In with 4 O has 15% (and gains 0.55 e)", "closest_of_those_metals": "In–In at 2.81 Å, against 3.19 in the perfect film"}, "film's_change": {"furthest_move": "O by 1.27 Å", "move_over_0.5_Å": "2 O and 1 In", "bonds_broken": "3 In–O and 2 Ga–O", "bonds_made": "1 In–O and 1 Zn–O"}, "atoms_within_3.5_Å_xyz": "In -0.62 1.15 1.82; In 0.84 -1.25 1.67; In -2.12 -1.06 -0.13; In 2.00 -0.27 -1.38; O 2.43 -0.13 0.66; O 1.52 1.70 -1.59; O -1.08 -1.99 -1.69; O -1.27 -2.25 1.49; O 1.24 2.31 1.51; O -2.61 0.52 -1.52; O -2.72 0.45 1.38; In 0.51 3.08 -0.34; O -1.43 2.86 0.85", "trapped_electrons'_Kohn–Sham_level_eV": {"r²SCAN": -0.74, "HSE06": -1.35, "DD-PBE0": -2.13, "HISS": -1.89, "HSE06, relaxed": -1.4}, "formation_energy_eV": {"r²SCAN": 3.73, "HSE06": 3.38, "DD-PBE0": 3.42, "HISS": 3.72, "HSE06, relaxed": 3.38}}], "level_(+2/0)_from_the_conduction_edge_eV": {"r²SCAN": 0.69, "HSE06": 0.43, "DD-PBE0": 0.07, "HISS": 0.13, "HSE06, relaxed": 0.41}, "that_level_with_the_lower_forms_one_hop_away_eV": {"r²SCAN": 0.72, "HSE06": 0.4, "DD-PBE0": 0.03, "HISS": 0.0, "HSE06, relaxed": 0.37}, "stable_charge_at_the_conduction_edge,_before_any_hop": {"r²SCAN": "+2", "HSE06": "+2", "DD-PBE0": "+2", "HISS": "+2", "HSE06, relaxed": "+2"}, "those_methods_agree_on_it": true, "levels_with_every_charge_at_the_chosen_site_eV": {"(+2/0)": {"r²SCAN": -0.2, "HSE06": -0.47, "DD-PBE0": -0.83, "HISS": -0.84, "HSE06, relaxed": -0.5}, "(+2/+1)": {"r²SCAN": -0.03, "HSE06": -0.22, "DD-PBE0": -0.56, "HISS": -0.47, "HSE06, relaxed": -0.25}, "(+1/0)": {"r²SCAN": -0.37, "HSE06": -0.72, "DD-PBE0": -1.11, "HISS": -1.2, "HSE06, relaxed": -0.76}}, "correlation_energy_U_there,_the_second_electron's_level_less_the_first's_eV": {"r²SCAN": -0.34, "HSE06": -0.5, "DD-PBE0": -0.54, "HISS": -0.74, "HSE06, relaxed": -0.51}, "notes": ["At charge +1, in r²SCAN, the highest filled level lies over the conduction edge or within 0.6 eV of it, so in a larger cell the band may take its electrons."], "note_on_the_runs": "A run of rough relaxations has up to four, with the time of all and the steps of the longest.", "run_times": ["rough r²SCAN relaxations of a search, in our DFT code, 36 runs (167 to 168 atoms): 41 to 972 s each on 8 vCPUs (AMD EPYC, Intel Xeon).", "relaxations with a learned potential, and not DFT, 2 runs (167 atoms): 4 to 8 s each on one shared H100.", "r²SCAN relaxation and single point, in our DFT code, 5 runs (167 to 168 atoms): 185 to 440 s each on 8 vCPUs (AMD EPYC).", "single points in HSE06, DD-PBE0, HISS, with the search for lower states, in our DFT code, 5 runs (167 to 168 atoms): 37 to 110 s each on one H200.", "HSE06 relaxation and single point, in our DFT code, 5 runs (167 to 168 atoms): 20 to 60 s each on one H200.", "rough r²SCAN relaxations of a search, in our DFT code (167 atoms): 356 s on 4 vCPUs (Intel Xeon).", "the molecule O₂ in each method, in our DFT code (2 atoms): 291 s on 8 vCPUs (AMD EPYC).", "r²SCAN force constants by finite differences, in our DFT code (168 atoms): 207 s on 8 vCPUs (AMD EPYC).", "single points in r²SCAN, HSE06, DD-PBE0, HISS, with the search for lower states, in our DFT code (168 atoms): 125 s on one H200.", "single points in HSE06, with the search for lower states, in our DFT code (168 atoms): 36 s on one H200."]}